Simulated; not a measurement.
{"formula": "Ga2VCl8", "space_group": "C2/c", "property": "Bader charges", "method": {"name": "r²SCAN+U+rVV10 (U = 1 eV on V), with Bader's analysis of the density", "program": "our DFT code", "known_error": "In our tests on over 100 crystals, our DFT code's and VASP's mean charges of an element differed by 0.01 e in the median, and by about 0.3 e at most, in perchlorates, where our DFT code's match a calculation with all the electrons."}, "notes": ["A Bader charge is not an oxidation state: in a salt it's usually smaller, and in an alloy it also counts how the atoms share the space.", "Our own script averages the atoms' charges, and gives any maximum of the density on a bond between two like atoms of a non-metal or metalloid to those atoms.", "The remaining notes are on the crystal's structure and ground state.", "In our tests on five chlorides and bromides, the gap in r²SCAN with a U was up to 1.5 eV too narrow.", "r²SCAN+U+rVV10 can choose the wrong magnetic order, or give one to a crystal that really has none."], "structure": {"cell": {"a": 16.984, "b": 7.465, "c": 11.709, "beta": 131.92}, "sites": [["Ga", "8f", 0.0903, 0.2572, 0.0367], ["V", "4e", 0, 1.0123, 0.25], ["Cl", "8f", 0.0718, 0.2264, 0.6913], ["Cl", "8f", 0.0886, 0.2564, 0.2236], ["Cl", "8f", 0.1594, 0.0095, 0.0298], ["Cl", "8f", 0.1666, 0.4949, 0.0532]], "relaxed_in": "r²SCAN+U+rVV10 (U = 1 eV on V)", "starting_structure": "a calculated one from the Alexandria database"}, "values": {"mean_charges_e": {"Ga": 1.64, "V": 1.45, "Cl": -0.59}, "mean_basin_volumes_Å3": {"Ga": 10.9, "V": 11.4, "Cl": 30.3}}, "ground_state": {"method": "r²SCAN+U+rVV10", "program": "our DFT code", "energy_above_hull_meV_per_atom": 0, "magnetic_order": "antiferromagnetic"}, "run_times": {"this_property": ["Our DFT code, r²SCAN+U+rVV10 single point with Bader charges (22 atoms, 75 k-points, spin-polarised): 57 s on 16 vCPUs (AMD EPYC)."]}}